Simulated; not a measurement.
{"material": "amorphous Co₇₃Ta₁₂Si₉P₆", "nominal_atomic_percent": {"Co": 73.0, "P": 6.0, "Si": 9.0, "Ta": 12.0}, "how_its_cells_were_made": "The learned potential PET-OMat-S 1.0 cooled 4 melts of about 100 atoms (starting temperature 2100 to 2300 K) at 23 to 72 K/ps, with its pressure corrected to DFT's, to 45% of their starting temperature, and then to 300 K in a few ps. VASP, in r²SCAN at one k-point, with collinear spin from a ferromagnetic start, then relaxed each glass's atoms and volume at 0 K. So fast a quench leaves more disorder than a real glass has, and the composition may really crystallise or unmix.", "cell": "Number 2 of 4. One cell's values scatter about the glass's.", "atoms_in_the_cell": {"Co": 74, "P": 6, "Si": 9, "Ta": 12}, "structure": {"method": "A learned potential's quench, relaxed in r²SCAN by VASP.", "cubic_cell_side_angstrom": 10.558, "positions_angstrom": {"Co": [[5.8, 9.49, 1.97], [1.32, 4.78, 8.24], [4.07, 2.4, 10.55], [4.67, 3.19, 2.22], [7.21, 1.5, 5.91], [1.96, 1.93, 2.64], [9.41, 8.73, 3.11], [2.2, 6.82, 6.62], [8.6, 2.0, 1.1], [4.33, 5.14, 3.85], [8.59, 6.36, 2.92], [3.38, 8.87, 6.74], [7.05, 3.71, 7.12], [0.78, 8.45, 7.97], [1.2, 5.76, 0.2], [8.69, 3.27, 5.57], [5.95, 5.88, 7.42], [0.48, 3.81, 6.18], [4.46, 10.55, 10.51], [3.52, 8.81, 2.08], [2.21, 4.05, 3.64], [10.52, 6.28, 6.76], [9.03, 0.77, 9.67], [3.12, 7.23, 0.39], [9.83, 9.93, 0.98], [4.06, 2.68, 4.43], [4.39, 6.73, 5.81], [5.69, 6.01, 10.48], [2.08, 10.44, 1.01], [9.42, 4.22, 7.86], [5.08, 7.09, 2.35], [0.65, 10.4, 9.43], [10.25, 3.92, 10.31], [7.12, 9.97, 10.43], [1.22, 8.7, 2.29], [10.06, 1.24, 5.71], [4.99, 4.3, 6.01], [2.68, 4.38, 5.86], [9.06, 8.19, 7.19], [3.15, 2.94, 8.06], [8.46, 5.14, 0.82], [4.34, 7.23, 8.56], [1.71, 0.07, 7.11], [8.38, 1.7, 3.78], [3.44, 4.97, 9.87], [6.42, 5.08, 2.25], [5.35, 3.85, 8.73], [0.75, 1.73, 0.4], [0.01, 3.04, 4.01], [8.93, 7.32, 5.07], [3.96, 0.4, 5.42], [2.9, 9.13, 9.25], [2.33, 3.91, 1.34], [6.12, 1.24, 1.18], [8.54, 4.0, 3.05], [2.32, 10.11, 3.92], [9.22, 8.87, 9.56], [0.2, 5.06, 2.3], [1.15, 5.82, 4.69], [5.11, 8.33, 0.06], [5.11, 2.15, 6.55], [6.41, 3.3, 4.45], [2.41, 6.25, 2.43], [7.62, 10.09, 7.87], [5.28, 9.41, 8.51], [10.02, 7.22, 1.13], [6.37, 3.54, 0.23], [8.58, 1.83, 7.65], [7.49, 5.2, 9.19], [3.96, 0.64, 7.88], [6.21, 0.51, 3.92], [7.12, 8.28, 3.63], [6.59, 8.09, 6.31], [2.64, 7.68, 4.27]], "P": [[0.22, 7.08, 3.26], [10.39, 2.95, 1.9], [1.87, 3.44, 9.86], [6.87, 2.82, 2.35], [2.54, 0.87, 9.49], [4.19, 5.21, 1.45]], "Si": [[9.55, 5.15, 4.77], [9.91, 10.29, 7.48], [2.06, 6.85, 8.89], [7.91, 10.39, 2.31], [8.19, 6.02, 6.98], [8.25, 3.08, 9.53], [3.67, 5.25, 7.66], [5.84, 10.31, 6.46], [0.94, 8.4, 10.48]], "Ta": [[6.22, 1.4, 8.99], [0.63, 8.83, 5.39], [0.44, 2.18, 8.18], [10.52, 0.46, 3.19], [9.81, 6.44, 9.21], [4.09, 0.73, 2.57], [8.34, 9.87, 5.18], [6.69, 5.97, 4.69], [7.58, 7.72, 1.14], [7.07, 7.72, 8.83], [1.88, 1.77, 5.27], [4.84, 8.84, 4.4]]}}, "density": {"method": "The volume that VASP's r²SCAN gave after the learned potential's quench.", "known_error": "Against 31 measured amorphous metals it was 3% high on average, and its root-mean-square error in a change was 9%.", "g_per_cm3": 9.84}}